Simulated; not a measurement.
{"series": "XPS lines: one dangling bond's passivants (at H102, a dangling bond on Si, backed by one Ge, one O and one Si) in a stack of HfO₂/SiO₂ on Si₀.₅Ge₀.₅(001), by the passivant", "what_changes": "the passivant. The atom with the hole differs too, as each member says", "about": "These values are gathered from the members' own records, and the series may have further members that aren't given here. A pair of members is compared in the methods that have both. The methods disagree on it if two put it in opposite orders, each by more than any stated margin, and it's otherwise too close to tell if one is within that margin. Signs are counted likewise. A percentage is null where the mean size is within the margin. Agreement between methods doesn't show that they're right.", "quantities": [{"quantity": "the change that the defect makes in an atom's O 1s binding energy, in eV, with the defect in charge 0", "methods_and_checks": ["XPS binding energies by ΔSCF in VASP 6.6.1, with plane waves to 420 eV and PAW potentials, in the screened hybrid HSE06, the meta-GGA r²SCAN and the GGA PBEsol, each self-consistent. A binding energy is the total energy with one core electron taken from one atom, less the ground state's, with the atoms held. The valence electrons relax about the hole. The hole is spherical and has no spin, and the other core electrons are frozen, so there are no multiplets, spin–orbit splittings, satellites or widths. The structures were relaxed beforehand in our DFT code's HSE06. The runs have the one k-point (¼, ¼, ¼). The electron leaves the cell, and the hole's periodic images are removed by this study's own solution of Komsa and Pasquarello's model, with the layers' calculated optical permittivities. That leaves a lone hole at its nearest interface, with the thick layer on each side going on for ever, and with any layer of under 8.5 Å between them as it is. No layer has free carriers. The defect has the lowest form that a search found near its site, from starts that were built by rule or proposed by learned potentials. It's named as it was built, and its bonds show what it became. Only a few of the added and near atoms have a hole. Most near ones were picked for a bond to an added atom or for the largest change of their potential in our DFT code, so they aren't typical. Each charge has the spin that a search for lower electronic states found in our DFT code, and keeps it with the hole. Of the charges that stayed at the defect, those given are up to three that HSE06 has lowest as the Fermi level crosses the gap of Si₀.₅Ge₀.₅, with the one at its top, and the neutral one of a bare O vacancy. None under −4 was tried, and those over +4 only for some impurities and added protons. The defect's own images are removed by that model too, with static permittivities, and its cell is lined up with the clean stack at the far atoms. Each binding energy is calculated as a difference from the same line in a gas, and put on an absolute scale by the measured O 1s at 539.9 eV in H₂O (as given in Huang, J. Chem. Theory Comput., 20, 7990, 2024). A shift uses no measured value. The valence edge of Si₀.₅Ge₀.₅ is its bulk's, at the layer's middle in the clean stack, in each functional's own bands, and a crystal's includes spin–orbit coupling. Its distance from this cell's last filled level is our DFT code's, with r²SCAN's for PBEsol. A measurement from the Fermi level is higher by that level's height over the edge. Against measurements, this study's HSE06 values (r²SCAN's at metals) were off on average by 0.32 eV (28.4%) in 55 shifts of atoms at interfaces or defects (with the right sign in 50 of the 51 of 0.3 eV or more), 0.33 eV (12.1%) in 16 shifts between layers (with the right sign in 16 of the 16 of 0.3 eV or more) and 0.42 eV (42% of a typical shift of 1 eV) in 38 lines counted from another element's or from a metal's Fermi level. Our marks are 25% with nine right signs in ten for each of the first two groups, and 0.5 eV for the third. By those, the first misses. Without GeO₂'s values, whose miss led us to change Ge's PAW file, the first group was 0.29 eV (26.6%) off, and the first misses. 49 more measured values have no calculated one. A measured peak's assignment to a bonding is itself often inferred, and some were measured on another shell, as Ga's and Ge's 3d. Of the shifts in the first two groups, O's 12 were 0.50 eV (32.1%) off. As a test of the frozen core, HSE06's shifts between gas molecules were set against all-electron ΔSCF in PySCF: O 1s was, on average over 15 shifts, 0.02 eV (1%) off. Each value is one atom's, in one small model, and atoms of one bonding differ by a few tenths of an eV in a glass. The core is frozen but for the hole."], "members": [{"member": "a dangling bond on Si, backed by one Ge, one O and one Si, with Cl (built at H102), 0.2 Å into the Si₀.₅Ge₀.₅ from interface 1: O97, 2.3 Å from the defect's centre, with bonds to two Si", "HSE06": 0.16, "r²SCAN": 0.15, "PBEsol": 0.14}, {"member": "a dangling bond on Si, backed by one Ge, one O and one Si, with F (built at H102), 0.2 Å into the Si₀.₅Ge₀.₅ from interface 1: O97, 2.1 Å from the defect's centre, with bonds to two Si", "HSE06": 0.17, "r²SCAN": 0.17, "PBEsol": 0.15}, {"member": "a dangling bond on Si, backed by one Ge, one O and one Si, with OH (built at H102), 0.2 Å into the amorphous SiO₂ from interface 1: O272, 2.8 Å from the defect's centre, with bonds to two Si", "HSE06": 0.19, "r²SCAN": 0.19, "PBEsol": 0.19}, {"member": "a dangling bond on Si, backed by one Ge, one O and one Si, with P in place of the Si (built at H102 and Si91), 0.5 Å into the Si₀.₅Ge₀.₅ from interface 1: O97, bonded to the added P, with bonds to one P and one Si", "HSE06": 0.09, "r²SCAN": 0.1, "PBEsol": 0.1}], "agreement": {"margin": 0.1, "all methods": {"on_each_member's_sign": {"agree": 3, "disagree": 0, "too_close_to_tell": 1}, "on_each_pair's_order": {"agree": 0, "disagree": 0, "too_close_to_tell": 6}}, "r²SCAN against HSE06": {"on_each_member's_sign": {"agree": 3, "disagree": 0, "too_close_to_tell": 1}, "on_each_pair's_order": {"agree": 0, "disagree": 0, "too_close_to_tell": 6}, "mean_difference": 0.0, "mean_absolute_difference_as_percent_of_the_mean_size": 3.3, "mean_absolute_difference_in_changes_between_members_as_percent_of_their_mean_size": null}, "PBEsol against HSE06": {"on_each_member's_sign": {"agree": 3, "disagree": 0, "too_close_to_tell": 1}, "on_each_pair's_order": {"agree": 0, "disagree": 0, "too_close_to_tell": 6}, "mean_difference": -0.0075, "mean_absolute_difference_as_percent_of_the_mean_size": 8.2, "mean_absolute_difference_in_changes_between_members_as_percent_of_their_mean_size": null}}}, {"quantity": "the change that the defect makes in an atom's Si 2p binding energy, in eV, with the defect in charge 0", "methods_and_checks": ["XPS binding energies by ΔSCF in VASP 6.6.1, with plane waves to 420 eV and PAW potentials, in the screened hybrid HSE06, the meta-GGA r²SCAN and the GGA PBEsol, each self-consistent. A binding energy is the total energy with one core electron taken from one atom, less the ground state's, with the atoms held. The valence electrons relax about the hole. The hole is spherical and has no spin, and the other core electrons are frozen, so there are no multiplets, spin–orbit splittings, satellites or widths. The structures were relaxed beforehand in our DFT code's HSE06. The runs have the one k-point (¼, ¼, ¼). The electron leaves the cell, and the hole's periodic images are removed by this study's own solution of Komsa and Pasquarello's model, with the layers' calculated optical permittivities. That leaves a lone hole at its nearest interface, with the thick layer on each side going on for ever, and with any layer of under 8.5 Å between them as it is. No layer has free carriers. The defect has the lowest form that a search found near its site, from starts that were built by rule or proposed by learned potentials. It's named as it was built, and its bonds show what it became. Only a few of the added and near atoms have a hole. Most near ones were picked for a bond to an added atom or for the largest change of their potential in our DFT code, so they aren't typical. Each charge has the spin that a search for lower electronic states found in our DFT code, and keeps it with the hole. Of the charges that stayed at the defect, those given are up to three that HSE06 has lowest as the Fermi level crosses the gap of Si₀.₅Ge₀.₅, with the one at its top, and the neutral one of a bare O vacancy. None under −4 was tried, and those over +4 only for some impurities and added protons. The defect's own images are removed by that model too, with static permittivities, and its cell is lined up with the clean stack at the far atoms. Each binding energy is calculated as a difference from the same line in a gas, and put on an absolute scale by the measured Si 2p at 107.3 eV in SiH₄ (as given in Ozaki, arXiv:1607.05544, 2016). A shift uses no measured value. The valence edge of Si₀.₅Ge₀.₅ is its bulk's, at the layer's middle in the clean stack, in each functional's own bands, and a crystal's includes spin–orbit coupling. Its distance from this cell's last filled level is our DFT code's, with r²SCAN's for PBEsol. A measurement from the Fermi level is higher by that level's height over the edge. Against measurements, this study's HSE06 values (r²SCAN's at metals) were off on average by 0.32 eV (28.4%) in 55 shifts of atoms at interfaces or defects (with the right sign in 50 of the 51 of 0.3 eV or more), 0.33 eV (12.1%) in 16 shifts between layers (with the right sign in 16 of the 16 of 0.3 eV or more) and 0.42 eV (42% of a typical shift of 1 eV) in 38 lines counted from another element's or from a metal's Fermi level. Our marks are 25% with nine right signs in ten for each of the first two groups, and 0.5 eV for the third. By those, the first misses. Without GeO₂'s values, whose miss led us to change Ge's PAW file, the first group was 0.29 eV (26.6%) off, and the first misses. 49 more measured values have no calculated one. A measured peak's assignment to a bonding is itself often inferred, and some were measured on another shell, as Ga's and Ge's 3d. Of the shifts in the first two groups, Si's 36 were 0.20 eV (10.8%) off. As a test of the frozen core, HSE06's shifts between gas molecules were set against all-electron ΔSCF in PySCF: Si 2p was, on average over 5 shifts, 0.26 eV (12%) too large. Each value is one atom's, in one small model, and atoms of one bonding differ by a few tenths of an eV in a glass. The core is frozen but for the hole."], "members": [{"member": "a dangling bond on Si, backed by one Ge, one O and one Si, with Cl (built at H102), 0.2 Å into the Si₀.₅Ge₀.₅ from interface 1: Si91, bonded to the added Cl, with bonds to one Cl, one Ge, one O and one Si", "HSE06": 0.72, "r²SCAN": 0.69, "PBEsol": 0.64}, {"member": "a dangling bond on Si, backed by one Ge, one O and one Si, with F (built at H102), 0.2 Å into the Si₀.₅Ge₀.₅ from interface 1: Si91, bonded to the added F, with bonds to one F, one Ge, one O and one Si", "HSE06": 0.93, "r²SCAN": 0.91, "PBEsol": 0.85}, {"member": "a dangling bond on Si, backed by one Ge, one O and one Si, with OH (built at H102), 0.2 Å into the amorphous SiO₂ from interface 1: Si91, bonded to the added O, with bonds to two O, one Ge and one Si", "HSE06": 0.5, "r²SCAN": 0.5, "PBEsol": 0.46}, {"member": "a dangling bond on Si, backed by one Ge, one O and one Si, with P in place of the Si (built at H102 and Si91), 0.5 Å into the Si₀.₅Ge₀.₅ from interface 1: Si88, bonded to the added P, with bonds to three Si and one P", "HSE06": 0.26, "r²SCAN": 0.25, "PBEsol": 0.22}], "agreement": {"margin": 0.1, "all methods": {"on_each_member's_sign": {"agree": 4, "disagree": 0}, "on_each_pair's_order": {"agree": 6, "disagree": 0}}, "r²SCAN against HSE06": {"on_each_member's_sign": {"agree": 4, "disagree": 0}, "on_each_pair's_order": {"agree": 6, "disagree": 0}, "mean_difference": -0.015, "mean_absolute_difference_as_percent_of_the_mean_size": 2.5, "mean_absolute_difference_in_changes_between_members_as_percent_of_their_mean_size": 4.5}, "PBEsol against HSE06": {"on_each_member's_sign": {"agree": 4, "disagree": 0}, "on_each_pair's_order": {"agree": 6, "disagree": 0}, "mean_difference": -0.06, "mean_absolute_difference_as_percent_of_the_mean_size": 10.0, "mean_absolute_difference_in_changes_between_members_as_percent_of_their_mean_size": 7.2}}}]}